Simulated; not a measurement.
{"formula": "ZnAu2(CN)8·8H2O", "space_group": "P-1", "property": "relaxed structure and formation energy", "method": {"name": "r²SCAN+rVV10", "program": "dft", "known_error": "On molecular and organic crystals with hydrogen in our tests, none with a Hubbard U, it put 14 formation energies 0.1 eV per atom below their measured enthalpies, and made volumes 5% too small, on average. Its competing phases and elements may have used any of our builds. Put on one zero, their energies agreed within 0.13 meV per atom in nine of ten, but about one magnetic run in fifty ended in another state."}, "notes": ["A learned potential took the relaxation's first steps, and DFT finished it. No distortion of lower symmetry was looked for, except any that an order of spins or orbitals brings, so the crystal may be unstable against one.", "The values with spin–orbit coupling rest on a further run, with no atom moved. All the others leave it out.", "The hull is built from a list of measured and predicted phases of these elements, in the same method. Most of those were relaxed by a learned potential and then loosely by DFT, which in a few left the potential's cell as it was.", "In our tests the cohesive energies of 22 transition metals missed by 0.4 eV per atom on average, and a compound carries its elements' errors in proportion.", "The formation energy leaves out zero-point energy, which matters with so much hydrogen.", "A label such as Au1 counts that element's sites, in the structure's order.", "Our list of phases has no other structure of this formula, so none was compared.", "In our tests on compounds of Rh, Ir, Pd, Pt or Au with oxygen or a halogen, the gap in r²SCAN+rVV10 was typically 30 to 50% narrower than HSE06's, which may itself be too wide."], "values": {"formation_energy_eV_per_atom": -0.374, "energy_above_hull_meV_per_atom": 298, "cohesive_energy_eV_per_atom": 4.32, "band_gap_eV": 3.97, "gap_is_direct": false, "least_direct_gap_eV": 3.99, "density_g_per_cm3": 2.65, "volume_Å3_per_atom": 11.82, "magnetic_order": "none", "formation_energy_with_spin_orbit_eV_per_atom": -0.378, "band_gap_with_spin_orbit_eV": 3.98, "least_direct_gap_with_spin_orbit_eV": 4.0, "dimensions_of_bonding": 1, "is_polar": false, "nearest_neighbours_Å": {"O–H": 0.97, "C–N": 1.15, "Au–C": 1.99, "Zn–O": 2.07}, "neighbours": {"Zn": "4 O (2 at 2.07 and 2 at 2.10 Å) and 2 N at 2.12 Å [ZnO₄N₂ octahedron]", "Au1 and Au2": "4 C at 1.99 Å [AuC₄ square]", "C1, C2, C3 and C4": "1 N at 1.15 to 1.16 Å and 1 Au at 1.99 Å (N–C–Au 178 to 179°)", "O1 and O2": "2 H at 0.97 to 0.99 Å (104 to 109° apart) and 1 Zn at 2.07 to 2.10 Å", "O3 and O4": "2 H at 0.97 to 0.99 Å (105 to 110° apart)", "N1, N2 and N4": "1 C at 1.15 to 1.16 Å", "N3": "1 C at 1.15 Å and 1 Zn at 2.12 Å (C–N–Zn 171°)", "H1": "1 O at 0.99 Å, facing 1 N at 1.74 Å (O–H···N 179°)", "H2, H5 and H8": "1 O at 0.99 Å, facing 1 O at 1.71 to 1.73 Å (O–H···O 155 to 174°)", "H3 and H7": "1 O at 0.97 Å, facing 1 N at 1.88 to 1.91 Å (O–H···N 160 to 162°)", "H4 and H6": "1 O at 0.98 Å, facing 1 O at 1.78 to 1.81 Å (O–H···O 162 to 173°)"}, "lowest_mixture_of_other_formulas": [{"formula": "NH4CH2O2N", "space_group": "Ibam", "share_of_atoms": 0.639, "formation_energy_eV_per_atom": -0.731, "structure_is_from": "the Materials Project"}, {"formula": "ZnCO3", "space_group": "R-3c", "share_of_atoms": 0.116, "formation_energy_eV_per_atom": -1.623, "structure_is_from": "the Materials Project"}, {"formula": "C", "share_of_atoms": 0.093}, {"formula": "C3H6N6", "space_group": "P2_1/c", "share_of_atoms": 0.058, "formation_energy_eV_per_atom": -0.23}, {"formula": "N2", "space_group": "P4_2/mnm", "share_of_atoms": 0.046, "formation_energy_eV_per_atom": -0.047, "structure_is_from": "the Materials Project"}, {"formula": "Au", "share_of_atoms": 0.046}], "energy_above_that_mixture_meV_per_atom": 298}, "measured": ["Measured at 293 K: a = 6.638 Å, b = 8.546 Å, c = 10.085 Å, α = 92.84°, β = 105.32° and γ = 99.87° (Geisheimer et al., Dalton transactions, 2011; COD 7015982). The relaxed volume is 6.1% smaller. In the measured cell, the relaxed fractional coordinates put every atom but H within 0.22 Å of its measured place, and every H within 0.41 Å. A measured place of H is often rough, above all where it was found with X-rays, which hardly see H and put it too near the atom that it is bonded to. One C atom's nearest N in the measured crystal lies at 1.13 Å, and in the relaxed one those two lie 1.16 Å apart. Either the calculation or the measurement may be at fault, since published coordinates are often much less sure than the cell.", "Measured: volume 12.58 Å³/atom (293 K, diffraction)."], "structure": {"cell": {"a": 6.369, "b": 8.289, "c": 10.159, "alpha": 93.61, "beta": 104.89, "gamma": 99.47}, "sites": [["Zn", "1a", 0, 0, 0], ["Au", "1f", 0.5, 0, 0.5], ["Au", "1g", 0, 0.5, 0.5], ["C", "2i", 0.01, 0.4241, 0.6832], ["C", "2i", 0.0966, 0.7309, 0.5893], ["C", "2i", 0.3233, 0.0063, 0.3081], ["C", "2i", 0.4531, 0.2246, 0.5519], ["O", "2i", 0.015, 0.2547, 0.0304], ["O", "2i", 0.2613, 0.0286, 0.9123], ["O", "2i", 0.3974, 0.4476, 0.163], ["O", "2i", 0.4153, 0.7034, 1.0026], ["N", "2i", 0.0214, 0.3826, 0.7906], ["N", "2i", 0.1523, 0.8645, 0.642], ["N", "2i", 0.2242, 0.0099, 0.1966], ["N", "2i", 0.4291, 0.3553, 0.5835], ["H", "2i", 0.0194, 0.3016, 0.9439], ["H", "2i", 0.1461, 0.3202, 0.0986], ["H", "2i", 0.2307, 0.995, 0.8148], ["H", "2i", 0.2672, 0.7299, 0.9751], ["H", "2i", 0.3834, 0.1249, 0.9384], ["H", "2i", 0.405, 0.6181, 0.065], ["H", "2i", 0.4701, 0.4932, 0.2575], ["H", "2i", 0.4975, 0.3906, 0.1259]], "relaxed_in": "r²SCAN+rVV10", "before_relaxation": {"source": "a calculated one from the Materials Cloud three-dimensional crystals database, as copied in the data set Massive Atomic Diversity", "space_group": "P-1", "cell": {"a": 6.475, "b": 8.281, "c": 10.236, "alpha": 94.46, "beta": 105.88, "gamma": 100.8}, "sites": [["Zn", "1a", 0, 0, 0], ["Au", "1f", 0.5, 0, 0.5], ["Au", "1g", 0, 0.5, 0.5], ["C", "2i", 0.0006, 0.418, 0.6769], ["C", "2i", 0.1063, 0.7295, 0.5978], ["C", "2i", 0.3215, 0.0132, 0.3113], ["C", "2i", 0.4558, 0.221, 0.5616], ["O", "2i", 0.0061, 0.2581, 0.023], ["O", "2i", 0.2609, 0.0356, 0.9193], ["O", "2i", 0.3954, 0.4523, 0.1487], ["O", "2i", 0.4073, 0.6993, 0.996], ["N", "2i", 0.0031, 0.3712, 0.7812], ["N", "2i", 0.1698, 0.8636, 0.6567], ["N", "2i", 0.2193, 0.0225, 0.2008], ["N", "2i", 0.4326, 0.3511, 0.5985], ["H", "2i", 0.0031, 0.2968, 0.9317], ["H", "2i", 0.1471, 0.3291, 0.0873], ["H", "2i", 0.2344, 0.9921, 0.822], ["H", "2i", 0.2571, 0.7239, 0.9719], ["H", "2i", 0.3901, 0.1333, 0.9476], ["H", "2i", 0.4017, 0.6121, 0.0595], ["H", "2i", 0.4664, 0.5026, 0.2458], ["H", "2i", 0.4967, 0.3918, 0.1143]]}}, "notes_on_the_results": {"notes": ["The strongest bonds, judged by their lengths, form chains and separate AuC₄N₄ and H₂O groups, and the shortest contact between those is O–H at 1.71 Å. Between atoms other than H it is O–O at 2.66 Å.", "The formation energy is relative to hcp Zn, fcc Au, graphite, O₂ molecules, N₂ molecules and H₂ molecules.", "No moments survive from a start with parallel spins.", "The band gap is indirect, from the zone-boundary point k = (−0.5, 0.5, 0.5) to the zone-boundary point k = (0.5, 0, 0). The least direct gap lies at the zone-boundary point k = (0.5, 0, 0). Here k is in the reciprocal axes of the conventional cell."]}, "run_times": {"relaxation_and_ground_state": ["The learned potential PET-MAD, first guess at the structure, which DFT may not use (43 atoms): 26 s on 4 vCPUs (AMD EPYC).", "r²SCAN+rVV10 single point, 2 runs (43 atoms): 6 s (12 k-points) and 9 s (24 k-points, spin-polarised) on 16 vCPUs (AMD EPYC).", "r²SCAN+rVV10 relaxation, 2 runs (43 atoms): 16 s (90 k-points, 2 steps) and 34 s (24 k-points, 8 steps) on 16 vCPUs.", "r²SCAN+rVV10 single point with band energies, 3 runs (43 atoms, 24 k-points): from 10 s (bands at 30 k-points) to 18 s (bands at 62 k-points) on 16 vCPUs (AMD EPYC), summing to 45 s.", "r²SCAN+rVV10+SOC single point with band energies (43 atoms, 12 k-points, bands at 12 k-points): 15 s on 16 vCPUs (AMD EPYC).", "Together these used 35 vCPU-minutes."]}}